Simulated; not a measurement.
{"formula": "YFe4Sb2", "space_group": "P4_2/mnm", "property": "plasma frequency and Fermi velocity", "method": {"name": "r²SCAN", "program": "The DFT code and BoltzTraP2 26.3.1", "known_error": "In our tests on 28 metals, its plasma frequencies missed the measured ones by 13% in the median and were mostly too high, most of all in the magnets Fe and FeSn, at 1.7 and 2.6 times the measured."}, "notes": ["BoltzTraP2 interpolated the bands from 564 irreducible k-points. The sums over the Fermi surface are at 300 K, without spin–orbit coupling. The plasma frequency is Drude's, unscreened. All electrons are taken to have one mean free path λ, which isn't calculated. Correlations that make electrons heavier are left out.", "These are the figures of the magnetic order that is given, and can change much with that order.", "The remaining notes are on the crystal's structure and ground state.", "r²SCAN puts the magnetic metals Cr, Fe and Co too low in energy beside many of their compounds, so one that has been made can seem unstable, most of all where that element is among its competing phases.", "r²SCAN can give a metal moments that are too large, or that the real one lacks, and can choose the wrong order."], "structure": {"cell": {"a": 7.803, "c": 4.071}, "sites": [["Y", "2a", 0, 0, 0], ["Fe", "8i", 0.126, 0.588, 0], ["Sb", "4f", 0.2862, 0.2862, 0]], "relaxed_in": "r²SCAN", "starting_structure": "a guess, made by putting other elements into a structure that a learned potential had relaxed, and scaling its cell"}, "values": {"plasma_frequency_eV": 2.72, "rms_fermi_velocity_1e5_m_per_s": 2.99, "resistivity_times_mean_free_path_1e-16_ohm_m2": 23.3, "lowest_plasma_frequency_eV": 2.2, "highest_plasma_frequency_eV": 3.55, "resistivity_times_mean_free_path_along_best_axis_1e-16_ohm_m2": 15.7, "resistivity_times_mean_free_path_along_worst_axis_1e-16_ohm_m2": 30.5, "spin_polarisation_of_current_percent": 13}, "ground_state": {"method": "r²SCAN", "program": "dft", "energy_above_hull_meV_per_atom": 214, "magnetic_order": "ferromagnetic"}, "notes_on_the_results": {"notes": ["The plasma frequency is 2.20 eV in the ab plane and 3.55 along c, with a root mean square of 2.72.", "The resistivity times λ is 30.5 × 10⁻¹⁶ Ω m² in the ab plane and 15.7 along c, with a harmonic mean of 23.3.", "The mean plasma frequency is 2.04 eV for the majority spin and 1.80 eV for the minority spin, which add in squares. In these sums the two spins have 0.09 and 0.47 states per eV and atom, with root-mean-square velocities of 5.51 and 2.16 × 10⁵ m/s. With one relaxation time, the current's spin polarisation is 13%, in favour of the majority spin."]}, "run_times": {"this_property": ["r²SCAN single point with band energies, 8 runs (14 atoms, 384 k-points, spin-polarised): from 42 s (bands at 96 k-points) to 3.0 min (bands at 320 k-points) on 16 vCPUs (Intel Xeon), summing to 10 min.", "BoltzTraP2, band interpolation and Boltzmann transport, 4 runs (14 atoms): from 6 s (15 bands, 42 irreducible k-points) to 8 s (17 bands, 564 irreducible k-points) on 4 vCPUs, summing to 26 s.", "Together these used 2.7 vCPU-hours."]}}